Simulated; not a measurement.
{"formula": "Ta2NbMn", "space_group": "P4/mmm", "property": "Bader charges", "method": {"name": "r²SCAN, with Bader's analysis of the density", "program": "our DFT code", "known_error": "In our tests on over 100 crystals, our DFT code's and VASP's mean charges of an element differed by 0.01 e in the median, and by about 0.3 e at most, in perchlorates, where our DFT code's match a calculation with all the electrons."}, "notes": ["A Bader charge is not an oxidation state: in a salt it's usually smaller, and in an alloy it also counts how the atoms share the space.", "Our own script averages the atoms' charges, and gives any maximum of the density on a bond between two like atoms of a non-metal or metalloid to those atoms.", "Electrons between the atoms, as in an electride, count as an atom's unless the density has a maximum there.", "The values leave out spin–orbit coupling."], "values": {"mean_charges_e": {"Ta": 0.29, "Nb": 0.11, "Mn": -0.7}, "mean_basin_volumes_Å3": {"Ta": 16.7, "Nb": 16.5, "Mn": 14.5}}, "structure": {"cell": {"a": 3.136, "c": 6.55}, "sites": [["Ta", "2g", 0, 0, 0.2708], ["Nb", "1c", 0.5, 0.5, 0], ["Mn", "1d", 0.5, 0.5, 0.5]], "relaxed_in": "r²SCAN", "starting_structure": "a calculated one from the Alexandria database"}, "ground_state": {"method": "r²SCAN", "program": "our DFT code", "energy_above_hull_meV_per_atom": 69, "magnetic_order": "none"}, "run_times": {"this_property": ["Our DFT code, r²SCAN single point with Bader charges (4 atoms, 3,150 k-points): 23 s on 4 vCPUs (AMD EPYC)."]}}